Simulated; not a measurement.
{"formula": "CsKSnSeS2", "space_group": "C2/m", "property": "spin–orbit splittings at the band edges", "method": {"name": "r²SCAN with spin–orbit coupling", "program": "dft", "known_error": "In our tests on 11 semiconductors with no atom heavier than tellurium, r²SCAN's split-off energies were typically 5% under the measured ones (in Carrier and Wei, arXiv:cond-mat/0403409), while its gaps are usually too narrow, and its spin splittings have had only one test against measurement (Sakano et al., arXiv:1205.3005)."}, "notes": ["The bands, and so the gap, were made self-consistent with spin–orbit coupling, with no atom moved.", "The crystal has an inversion, which with time reversal keeps every level twofold, so no band's spins are split.", "Coordinates of k are in the reciprocal axes of the conventional cell.", "The remaining notes are on the crystal's structure and ground state.", "The gap in r²SCAN+rVV10 is typically 20 to 30% too narrow, by our tests."], "values": {"r²SCAN_gap_without_the_coupling_eV": 2.49, "r²SCAN_gap_with_the_coupling_eV": 2.46, "valence_top_at": "zone-boundary point k = (0, 0, 0.5)", "conduction_bottom_at": "Γ", "valence_spin_splitting_meV": 0, "valence_spin_splitting_coefficient_α_eV_Å": 0, "conduction_spin_splitting_meV": 0, "conduction_spin_splitting_coefficient_α_eV_Å": 0}, "structure": {"cell": {"a": 14.072, "b": 7.042, "c": 10.236, "beta": 127.69}, "sites": [["Cs", "4i", 0.2027, 0, 0.8342], ["K", "4i", 0.4212, 0, 0.6336], ["Sn", "4i", 0.1294, 0, 0.1973], ["Se", "4i", 0.1237, 0, 0.4326], ["S", "4g", 0, 0.2568, 0], ["S", "4i", 0.3168, 0, 0.2514]], "relaxed_in": "r²SCAN+rVV10", "starting_structure": "a calculated one from the Open Quantum Materials Database"}, "ground_state": {"method": "r²SCAN+rVV10", "program": "dft", "energy_above_hull_meV_per_atom": 0, "magnetic_order": "none"}, "notes_on_the_results": {"notes": ["Without the coupling, neither edge is a threefold level that lies clear of the other bands, so no split-off energy is given.", "The remaining notes are on the crystal's structure and ground state.", "The crystal's relaxation began in space group P-1 with 12 atoms in the primitive cell, and ended within 0.03 Å of the higher symmetry of space group C2/m."]}, "run_times": {"this_property": ["r²SCAN single point (12 atoms, 36 k-points): 22 s on 4 vCPUs (Intel Xeon).", "r²SCAN single point (12 atoms, 120 k-points): 7 s on 16 vCPUs (AMD EPYC).", "r²SCAN single point with band energies, 2 runs (12 atoms, 36 k-points): 13 s (bands at 119 k-points) and 19 s (bands at 37 k-points) on 16 vCPUs (Intel Xeon).", "r²SCAN+SOC single point with band energies (12 atoms, 36 k-points, with a search for the band edges over many further k-points): 25 s on 16 vCPUs (Intel Xeon).", "Together these used 19 vCPU-minutes."]}}